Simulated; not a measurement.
{"formula": "Na3GeTe3", "space_group": "P2_1/c", "property": "band gap", "method": {"name": "HSE06, without phonons or spin–orbit coupling, but for the values that name the coupling", "program": "dft", "known_error": "In our tests on 150 semiconductors to which it gave 1 to 4 eV, HSE06 missed the measured gap by 0.3 eV on average, and was up to about 1 eV too narrow in ionic ones."}, "notes": ["HSE06's band edges were sought on its k-mesh, at points where the ground state's bands lie at or near their edges, and where its own levels pointed to a narrower gap. So a place that symmetry doesn't fix is usually taken from those bands, and is only rough.", "The change that spin–orbit coupling makes to the gap is from HSE06 made self-consistent with it.", "In our tests on 16 gaps under 4 eV, HSE06 with the coupling was 0.2 eV narrower than measured on average, and it can be 1 eV narrower in an ionic crystal.", "Coordinates of k are in the reciprocal axes of the conventional cell."], "caution": "The crystal's structure or ground state is in some doubt; see the notes after the results.", "structure": {"cell": {"a": 8.829, "b": 12.828, "c": 8.876, "beta": 119.94}, "sites": [["Na", "4e", 0.0066, 0.1539, 0.0236], ["Na", "4e", 0.232, 0.0606, 0.528], ["Na", "4e", 0.4677, 0.7284, 0.2198], ["Ge", "4e", 0.3471, 0.0096, 0.9647], ["Te", "4e", 0.1586, 0.6244, 0.2282], ["Te", "4e", 0.2501, 0.1987, 0.8641], ["Te", "4e", 0.3413, 0.529, 0.7464]], "relaxed_in": "r²SCAN+rVV10", "starting_structure": "a calculated one from the Materials Project"}, "values": {"band_gap_eV": 2.06, "gap_type": "direct", "valence_top_at": "near k = (0.14, 0, −0.29)", "conduction_bottom_at": "near k = (0.14, 0, −0.29)", "least_direct_gap_eV": 2.06, "band_gap_with_spin_orbit_eV": 1.99, "gap_type_with_spin_orbit": "indirect, but nearly direct", "least_direct_gap_with_spin_orbit_eV": 2.0}, "ground_state": {"method": "r²SCAN+rVV10", "program": "dft", "energy_above_hull_meV_per_atom": 11, "band_gap_eV": 1.62, "band_gap_with_spin_orbit_eV": 1.57, "magnetic_order": "none"}, "notes_on_the_results": {"notes": ["The remaining notes are on the crystal's structure and ground state.", "Learned potentials relaxed some other structures of this formula and put them higher, and DFT didn't calculate them, so one may still be lower."]}, "run_times": {"this_property": ["HSE06 single point with band energies, 2 runs (28 atoms): 33 s (8 k-points, bands at 1 k-point) and 84 s (10 k-points, bands at 10 k-points) on 32 vCPUs.", "HSE06+SOC single point with band energies (28 atoms, 8 k-points, bands at 1 k-point): 2.8 min on 32 vCPUs (AMD EPYC).", "Together these used 2.5 vCPU-hours."]}}